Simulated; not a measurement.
{"formula": "TlC3H2Se", "space_group": "P-1", "property": "Seebeck coefficient against doping and temperature", "of": {"carriers": "holes"}, "method": {"name": "Boltzmann equation at a constant relaxation time, on HSE06's bands with spin–orbit coupling, as our own script fitted them to its levels and r²SCAN's", "program": "The DFT code and BoltzTraP2 26.3.1", "known_error": "In our only tests with gaps over 1 eV in r²SCAN, on three oxides and TiCoSb, whose gaps reach 2.2 eV, it fell short of all 14 measured coefficients, typically by a third. Our checks add no k-points between the lines that a note describes, so a value can occasionally be off by several times what they show, above all where many bands cross near an edge, as in a supercell."}, "notes": ["Each mass is that of one parabolic band with as many holes and the same conductivity or Seebeck coefficient.", "The values without an axis are for grains of all orientations side by side. In so low a symmetry the axes are the conductivity's principal ones, which are found anew at each doping and temperature.", "While one sign of carrier conducts, the coefficient depends on how the relaxation time changes with energy, and not on its length. The second set of values has scattering in proportion to the density of states, which in doped crystals missed measurements by more, nearly always falling short, and sometimes had the wrong sign.", "The highest power factor is sought among the dopings of 10¹⁷ to 10²¹ per cm³ that give the coefficient the carriers' own sign, and leave the Fermi level within 0.5 eV of the gap.", "Doping only moves the Fermi level in the static crystal's bands, which is crude at 10²¹ per cm³. Phonon drag and polarons are left out, and whether the crystal can be so doped or so heated isn't calculated.", "The remaining notes are on the crystal's structure and ground state.", "The gap in r²SCAN is typically 20 to 30% too narrow, by our tests.", "With spin–orbit coupling a gap in r²SCAN is usually too narrow, so it needn't be nearer the real one than the gap without."], "values": {"net_doping_per_cm3": [1e+18, 1e+19, 1e+20, 1e+21], "seebeck_coefficient_microvolt_per_K": {"300 K": [584, 386, 196, 54], "600 K": [667, 469, 273, 94], "900 K": [710, 512, 314, 126]}, "seebeck_coefficient_with_scattering_by_density_of_states_microvolt_per_K": {"300 K": [541, 343, 153, 46], "600 K": [625, 427, 234, 71], "900 K": [672, 474, 278, 95]}, "seebeck_coefficient_by_axis_microvolt_per_K": {"best conducting": {"300 K": [586, 388, 198, 56], "600 K": [670, 472, 276, 95], "900 K": [711, 512, 315, 124]}, "second": {"300 K": [566, 368, 178, 45], "600 K": [648, 450, 255, 85], "900 K": [697, 499, 303, 124]}, "third": {"300 K": [599, 401, 213, 47], "600 K": [677, 479, 282, 100], "900 K": [725, 527, 330, 149]}}, "conductivity_over_relaxation_time_1e18_per_ohm_m_s": {"300 K": [0.033, 0.33, 3.2, 26], "600 K": [0.029, 0.29, 2.9, 24], "900 K": [0.026, 0.26, 2.5, 22]}, "conductivity_over_relaxation_time_by_axis_1e18_per_ohm_m_s": {"best conducting": {"300 K": [0.077, 0.77, 7.5, 64], "600 K": [0.069, 0.69, 6.8, 59], "900 K": [0.062, 0.62, 6.1, 53]}, "second": {"300 K": [0.016, 0.16, 1.5, 9.1], "600 K": [0.012, 0.12, 1.1, 8.4], "900 K": [0.0098, 0.097, 0.95, 7.6]}, "third": {"300 K": [0.0065, 0.065, 0.65, 5.8], "600 K": [0.0063, 0.063, 0.63, 5.5], "900 K": [0.0059, 0.059, 0.59, 5.3]}}, "undoped_seebeck_coefficient_microvolt_per_K": {"900 K": -112}, "undoped_seebeck_coefficient_with_scattering_by_density_of_states_microvolt_per_K": {"900 K": -576}, "undoped_seebeck_coefficient_by_axis_microvolt_per_K": {"best conducting": {"900 K": -768}, "second": {"900 K": 601}, "third": {"900 K": -35}}, "undoped_conductivity_over_relaxation_time_1e18_per_ohm_m_s": {"900 K": 0.00012}, "undoped_conductivity_over_relaxation_time_by_axis_1e18_per_ohm_m_s": {"best conducting": {"900 K": 0.00017}, "second": {"900 K": 0.00015}, "third": {"900 K": 3.1e-05}}, "undoped_carriers_of_each_sign_per_cm3": {"900 K": 2000000000000000.0}, "fermi_level_below_the_valence_band_top_eV": {"300 K": [-0.11, -0.05, 0.02, 0.16], "600 K": [-0.28, -0.16, -0.04, 0.15], "900 K": [-0.47, -0.29, -0.11, 0.12]}, "conductivity_mass_in_electron_masses": {"300 K": [0.85, 0.85, 0.88, 1.1], "600 K": [0.97, 0.97, 0.98, 1.2], "900 K": [1.1, 1.1, 1.1, 1.3]}, "seebeck_mass_in_electron_masses": {"300 K": [2.0, 2.0, 2.0, 1.8], "600 K": [1.9, 1.9, 1.9, 1.7], "900 K": [1.8, 1.8, 1.8, 1.6]}, "highest_power_factor_over_relaxation_time_1e10_W_per_m_K2_s": {"300 K": 13, "600 K": 28, "900 K": 39}, "doping_at_that_power_factor_per_cm3": {"300 K": 2e+20, "600 K": 4e+20, "900 K": 5e+20}, "seebeck_coefficient_at_that_power_factor_microvolt_per_K": {"300 K": 144, "600 K": 165, "900 K": 174}, "gap_of_these_bands_eV": 1.82}, "structure": {"cell": {"a": 6.749, "b": 7.004, "c": 9.885, "alpha": 71.04, "beta": 86.13, "gamma": 88.98}, "sites": [["Tl", "2i", 0.0511, 0.1006, 0.1414], ["Tl", "2i", 0.4837, 0.4019, 0.852], ["C", "2i", 0.0201, 0.519, 0.3531], ["C", "2i", 0.1164, 0.3635, 0.5962], ["C", "2i", 0.1361, 0.3817, 0.4516], ["C", "2i", 0.3615, 0.8668, 0.5905], ["C", "2i", 0.3793, 0.8878, 0.4453], ["C", "2i", 0.4819, 0.9782, 0.6476], ["H", "2i", 0.2088, 0.2561, 0.67], ["H", "2i", 0.2518, 0.7623, 0.6594], ["H", "2i", 0.2423, 0.287, 0.4163], ["H", "2i", 0.2845, 0.7975, 0.4054], ["Se", "2i", 0.0479, 0.5431, 0.1538], ["Se", "2i", 0.4515, 0.9539, 0.8468]], "relaxed_in": "r²SCAN", "starting_structure": "a measured one from the Crystallography Open Database"}, "ground_state": {"method": "r²SCAN", "program": "dft", "energy_above_hull_meV_per_atom": 188, "magnetic_order": "none"}, "notes_on_the_results": {"notes": ["The bands are r²SCAN's, corrected by a fit to HSE06's own levels at 37 k-points. Near the edges the fit misses a point that is left out of it by about 3 meV, on average.", "The bands have a gap of 1.82 eV, against a gap of 1.45 eV in r²SCAN with spin–orbit coupling.", "Within 0.3 eV of their top, the valence bands have maxima at the zone-boundary point k = (0.5, −0.5, 0) (one valley) and at a point near k = (0.47, 0.4, 0.27) (2 valleys, 0.05 eV lower). Here k is in the reciprocal axes of the conventional cell. Valleys with a barrier of under 15 meV between them count as one. Where two bands cross, the interpolation can make the crossing look like a valley.", "The sums count the calculated bands' states within 1.2 eV of the band edges, with BoltzTraP2's limit on the Fermi function's argument (fd._FD_XMAX) set to 60. For the second set, our script finds the mean squared velocity at each energy in bins of 0.005 meV, on up to eight randomly shifted k-meshes.", "BoltzTraP2 interpolated the bands from 1,096 k-points that symmetry leaves distinct, and misses further points near the edges by about 1 meV. The crystal's lattice planes lie up to 9.3 Å apart, so each k-point near a band edge was put on a line of 12 across the zone, at right angles to those planes. As a check, the sums were repeated with lines of half as many, and with a Fourier series that is smoother from one line to the next, each time with other random shifts. That changes the given tables of Seebeck coefficients and conductivities by 2% or less, with a coefficient's size taken as at least 86 μV/K and at most 500.", "The undoped values hang on the gap, and the coefficient above all on the assumption that electrons and holes have the same relaxation time. At 900 K they hold only for a perfect crystal, since a real one's defects can outnumber so few carriers. At 300 and 600 K so few carriers cross the gap that they aren't given."]}, "run_times": {"this_property": ["r²SCAN+SOC single point with band energies, 11 runs (28 atoms, 24 k-points): from 21 s (bands at 19 k-points) to 2.6 min (bands at 65 k-points) on 16 vCPUs, summing to 14 min.", "Gaussian-process model of a hybrid's correction to the bands, 3 runs: 3 to 4 s each on 4 vCPUs (AMD EPYC), summing to 10 s.", "HSE06+SOC single point with band energies, 4 runs (28 atoms, 12 k-points, light settings): from 1.8 min to 2.0 min (both of those: bands at 9 k-points) on 32 vCPUs (Intel Xeon), summing to 7.4 min.", "r²SCAN+SOC single point with band energies, 7 runs (28 atoms, 24 k-points): from 81 s to 6.3 min (both of those: bands at 86 k-points) on 16 vCPUs (Intel Xeon), summing to 25 min.", "BoltzTraP2, band interpolation and Boltzmann transport, 3 runs (28 atoms, 11 bands): from 12 s to 19 s (both of those: 1,096 irreducible k-points) on 4 vCPUs (AMD EPYC), summing to 44 s.", "BoltzTraP2, band interpolation and search for valleys (28 atoms, 11 bands, 501 irreducible k-points): 5 s on 4 vCPUs (AMD EPYC).", "Together these used 14 vCPU-hours."]}}